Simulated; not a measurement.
{"property": "binding of a point defect to a dislocation", "host": "BP", "host_structure": "zinc-blende", "dislocation": "30° Shockley partial", "burgers_vector": "1/6⟨112⟩, 1.85 Å long", "line": "⟨110⟩", "glide_plane": "{111}", "core": "P core", "form": "glide set, with its core atoms paired along the line", "defect": "Sb in place of P", "series": ["Substitutes for P, and its vacancy, at the 30° Shockley partial (P core) in BP, by defect", "Sb in place of P at the dislocations of BP, by dislocation"], "definition": "The defect's energy in the perfect crystal less that at its best place found at the core, each over the same cell without it, so that a positive value means attraction. The defect is defined by the atoms added and removed, and may take any shape. The main value has the Fermi level at the middle of each method's own gap, and on each side the charge that HSE06 makes stable there, among those found. The cores' own bands keep their filling.", "cell": "A periodic cell of 576 atoms, 12.8 Å long along the line, has two straight dislocations of opposite sign, joined by a ribbon of intrinsic stacking fault. Each lies 15 Å from the nearest other, and the cell was strained to cancel its mean stress, except along the line. The two cores are chemically unlike, and can carry opposite charges, which shifts each one's electrostatic potential. One dislocation takes the defect.", "method": "Plane-wave PAW DFT in our DFT code, at 0 K, with no vibrations or spin–orbit coupling. Every run has a cutoff of 330 eV (the middle of its fade, and below the program's default for many elements) and Gaussian smearing of 0.01 eV. r²SCAN relaxed the structures, at its own lattice. The values in HSE06 and a dielectric-dependent r²SCAN hybrid (11.4% exact exchange, which is 1/ε∞ in r²SCAN) are single points on those. Each supercell's energy follows our DFT code's search for lower electronic states, magnetic ones included. The reference is a perfect supercell of 576 atoms with the same length along the line. Forces are under 0.02 eV/Å, at the k-point (¼, ¼, ¼). Charged cells have Kumagai and Oba's correction, with r²SCAN's static permittivity (a mean of 8.8), and the two cells are aligned by the potential at the atoms farthest from the cores. A charge counts only where our own test finds its carriers bound to the defect, and not spread through the cell or along a core. A carrier that only a hybrid's own relaxation would trap is missed.", "search": "At the core the learned potential PET-MAD made 62 relaxations, from unlike sites and from random leaps. At each charge of the main search another learned potential relaxed 39 starts. DFT relaxed 21 structures: the lowest of those and some sites picked for their strain or bonding, and at other charges its own lowest and some with a bond opened. The perfect crystal was searched likewise, with 3 in DFT.", "known_errors": "This kind of calculation missed its small check against measurements. In Si, r²SCAN binds neutral O 44% and neutral B 90% more strongly than measured, and neutral Au 53% more weakly, though measurements average over sites. A weaker check of sites, mostly against images of nitride alloys, passed with 9 of 10: in eight cases in GaN, AlN and diamond (four from one experiment) r²SCAN puts the solute on the observed side of the core, as its size alone would, and in GaN it picks the dislocation that gathers more Al, but not the one that gathers more Mg. Binding energies in other hosts, and the charge levels, are unchecked. In 15 repeats, a cell with 1.8 times the atoms changed r²SCAN's binding by 0.025 eV (3%) on average, and by up to 0.08 eV (20%) for a charged dopant in GaAs. In 5, a longer line changed it by 0.016 eV (1%) on average. In 29 random cases, two searches from different seeds, one twice as wide and neither with exchanges of atoms, gave main values within 0.05 eV in 25. For a vacancy and an interstitial in SiC they differed by 0.6 and 0.7 eV (19 and 66%). In 6 cases the energy at some charge differed by over 0.1 eV, so the other charges and the levels are less sure. On 67 bindings in 14 semiconductors, r²SCAN in VASP differed by 0.024 eV (2%) on average, and at most by 0.18 eV (43%), for Cu in InP. That leaves out five in which VASP ended in another spin state, and those in which it gave no value. In 58 tests of r²SCAN, PBEsol and RPBE on small cells, these settings gave forces within 0.5% of those at 600 eV with the default cores.", "charge": {"at_the_core": 0, "in_the_perfect_crystal": 0}, "binding_energy_eV": {"r²SCAN": 0.59, "HSE06": 0.59, "dielectric-dependent r²SCAN hybrid": 0.59}, "by_charge": {"+2": {"r²SCAN at the core": "leaves holes in a band", "r²SCAN in the perfect crystal": "leaves holes in a band"}, "0": {"r²SCAN at the core": "4 B at 2.18–2.22 Å, 0.0 μB", "r²SCAN in the perfect crystal": "4 B at 2.16 Å, 0.0 μB", "binding_eV": {"r²SCAN": 0.59, "HSE06": 0.59}}, "−1": {"r²SCAN at the core": "3 B at 2.14 Å, 1.0 μB, and metastable, as freeing carriers to a band gains 0.26 eV", "r²SCAN in the perfect crystal": "not calculated"}, "−2": {"r²SCAN at the core": "4 B at 2.18–2.22 Å, 0.0 μB", "r²SCAN in the perfect crystal": "leaves electrons in a band"}}, "charge_levels": {"about": "Transitions between the charges that count, in eV above the perfect crystal's valence edge, so with no shallow, hydrogen-like ones. HSE06 has only the charges that r²SCAN makes stable, or nearly so, in or near its gap, at the core or in the crystal. The core's are given only within the window in which the clean core stays neutral, as judged by the clean array's bands and by opening a bond to trap two carriers.", "r²SCAN": {"crystal's_gap": 1.42, "in_the_perfect_crystal": "none found", "window": [0.15, 1.15], "at_the_core": "none found", "binding_eV_with_the_Fermi_level_at_the_window's_ends": [0.59, 0.59]}, "HSE06": {"crystal's_gap": 1.96, "in_the_perfect_crystal": "none found", "window": [0.16, 1.68], "at_the_core": {"0/−2": 1.64}, "binding_eV_with_the_Fermi_level_at_the_window's_ends": [0.59]}}, "by_place": {"about": "r²SCAN's binding at each unlike place that it relaxed, with the charge 0 there and in the perfect crystal.", "columns": ["x from the core's middle (Å)", "y", "the clean site's volume (% over the crystal's)", "nearest atoms", "binding (eV)"], "rows": [[-1.5, 1.9, 6.7, "4 B at 2.18–2.22 Å", 0.59], [-1.5, 1.9, 5.8, "4 B at 2.18–2.22 Å", 0.58], [1.4, 1.9, 4.8, "4 B at 2.14–2.24 Å", 0.41], [-0.1, -0.9, 9.4, "3 B + 1 P at 2.12–2.56 Å", 0.19], [0.0, -0.9, 10.0, "3 B + 1 P at 2.12–2.56 Å", 0.16], [-8.9, 7.2, 0.0, "4 B at 2.16 Å", 0.0, "between the dislocations"], [0.9, -3.5, -5.1, "4 B at 2.11–2.17 Å", -0.52]]}, "structures_in_r²SCAN": {"about": "Of the main states. Atoms are given in Å from the guest, with z along the line, and at the core y normal to {111}. The crystal's nearest neighbours are 1.96 Å apart. A Löwdin charge depends on its basis, and suits only a comparison of the two places.", "clean_core": {"period_ang": 6.42, "in_6.42_ang_of_line": {"rings_of_3_4_5_or_7_atoms": {"5": 3}, "atoms_without_their_four_usual_neighbours": {"P bonded to 3 B and 1 P": 2}}, "shortest_and_longest_bonds_ang": {"B–P": [1.9, 2.08], "P–P": [2.35, 2.35]}, "least_and_greatest_bond_angle_deg": [92, 123]}, "at_the_core": {"ang_from_the_core's_middle": 2.4, "side": "away from the extra half-plane (stretched)", "clean_site's_Voronoi_volume_percent_over_the_crystal's": 6.7, "clean_site's_neighbours": {"B": 4}, "nearest_atoms": "4 B at 2.18–2.22 Å", "ang_off_its_site": 0.03, "host_atoms_that_moved_over_0.3_bonds": 0, "Lowdin_charge_e": 0.92, "moment_added_to_the_cell_muB": 0.0, "atoms": ["Sb 0.00 0.00 0.00", "B -1.06 0.75 1.75", "B -1.07 0.75 -1.75", "B -0.24 -2.15 -0.40", "B 2.09 0.67 0.36", "P -1.18 -2.67 1.25", "P 2.95 -0.01 -1.20", "P -0.07 0.02 -3.24", "P -0.96 2.69 -1.56", "P -0.07 0.02 3.25", "P 1.93 2.64 0.28", "P -2.90 0.05 1.55", "P -0.95 2.69 1.70", "P 1.44 -2.85 -1.05", "P -2.91 0.06 -1.71", "B 1.88 0.62 -2.89", "B -0.33 -1.95 2.91"]}, "in_the_perfect_crystal": {"nearest_atoms": "4 B at 2.16 Å", "ang_off_its_site": 0.0, "host_atoms_that_moved_over_0.3_bonds": 0, "Lowdin_charge_e": 0.96, "moment_added_to_the_cell_muB": 0.0, "relaxation_volume_from_the_cell's_pressure_ang3": 10.9, "atoms": ["Sb 0.00 0.00 0.00", "B -1.02 0.72 -1.76", "B -1.02 0.72 1.76", "B 2.04 0.72 0.00", "B 0.00 -2.16 0.00", "P -0.01 0.01 -3.25", "P -0.01 0.01 3.25", "P 2.82 0.01 -1.62", "P 0.93 -2.67 -1.62", "P 2.82 0.01 1.62", "P 0.93 -2.67 1.62", "P 1.89 2.65 0.00", "P -0.95 2.65 -1.63", "P -1.87 -2.66 0.00", "P -2.82 0.01 -1.63", "P -0.95 2.65 1.63", "P -2.82 0.01 1.63"]}}, "run_times": ["r²SCAN relaxation of the host alone in the dipole's cell, with a search for lower electronic states, in our DFT code (576 atoms): 23 s on one H100.", "a search of a defect's sites and shapes, with the learned potential PET-MAD, 2 runs (576 atoms): 263 to 357 s each on 16 vCPUs (AMD EPYC 9755).", "r²SCAN relaxation of the defect in the dipole's cell, with a search for lower electronic states, in our DFT code, 21 runs (576 atoms): 19 to 50 s each on one H100.", "relaxations with a learned potential, and not DFT, 7 runs (576 atoms): 4 to 7 s each on one shared H100.", "r²SCAN relaxation of the host after the guest has left, in the dipole's cell, with a search for lower electronic states, in our DFT code, 2 runs (576 atoms): 20 to 22 s each on one H100.", "HSE06 single point of the defect in the dipole's cell, with a search for lower electronic states, in our DFT code, 2 runs (576 atoms): 33 to 35 s each on one H100.", "HSE06 single point of the host alone in the dipole's cell, with a search for lower electronic states, in our DFT code (576 atoms): 33 s on one H100.", "r²SCAN relaxation of carriers that the clean core traps, in the dipole's cell, with a search for lower electronic states, in our DFT code, 2 runs (576 atoms): 20 to 26 s each on one H100.", "HSE06 single point of carriers that the clean core traps, in the dipole's cell, with a search for lower electronic states, in our DFT code (576 atoms): 36 s on one H100.", "dielectric-dependent r²SCAN hybrid single point of the defect in the dipole's cell, with a search for lower electronic states, in our DFT code (576 atoms): 41 s on one H100.", "dielectric-dependent r²SCAN hybrid single point of the host alone in the dipole's cell, with a search for lower electronic states, in our DFT code (576 atoms): 44 s on one H100.", "r²SCAN relaxation of the host alone in the perfect supercell, with a search for lower electronic states, in our DFT code (576 atoms): 20 s on one H100.", "r²SCAN relaxation of the defect in the perfect supercell, with a search for lower electronic states, in our DFT code, 3 runs (576 atoms): 19 to 22 s each on one H100.", "HSE06 single point of the defect in the perfect supercell, with a search for lower electronic states, in our DFT code (576 atoms): 33 s on one H100.", "HSE06 single point of the host alone in the perfect supercell, with a search for lower electronic states, in our DFT code (576 atoms): 32 s on one H100.", "dielectric-dependent r²SCAN hybrid single point of the defect in the perfect supercell, with a search for lower electronic states, in our DFT code (576 atoms): 40 s on one H100.", "dielectric-dependent r²SCAN hybrid single point of the host alone in the perfect supercell, with a search for lower electronic states, in our DFT code (576 atoms): 41 s on one H100."]}